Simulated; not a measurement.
{"material": "monolayer WSe₂ on Cr(110)", "family": "contacts to monolayer semiconductors", "design": {"channel": "WSe2", "contact": "Cr", "face": null}, "system": "monolayer WSe₂ on Cr(110)", "channel": "WSe₂", "contact": "Cr", "contact_structure": "bcc", "contact_face": "(110)", "method": "One unstrained sheet on a slab of the contact, relaxed in r²SCAN+rVV10 by our DFT code, with 0.1 eV of Gaussian smearing, from a structure that the learned potential PET-MAD had chosen and relaxed. The free sheet's HSE06 band edges, with spin–orbit shifts from r²SCAN in VASP, are placed by the electrostatic potential at the sheet's innermost atoms. The values are the cells' weighted mean.", "check_against_measurements": {"summary": "Against published spectra of 18 monolayers on clean conductors (such as those of Bruix et al.), hole barriers were 0.20 eV off (root mean square, and 0.64 at worst), and the change from one channel to another 0.13 eV off, while three monolayer transistors' electron barriers (Xing et al. and Liu et al.) were 0.16 to 0.63 eV under the calculated ones. The change from one contact to another is much less sure: in those spectra it was 0.23 eV off, no better than predicting no change (0.20), and in devices, mostly of thicker flakes that were calculated as one sheet, it was 0.34 eV off against 0.42, a gain that rests on one laboratory's series, with only 5 of 14 large calculated changes measured at half their size or more. One more measured contact gave no result, as its relaxation didn't settle. A later comparison, with one spectrum each of MoSSe, WSSe, PtTe₂, phosphorene, arsenene and PbI₂ (such as that of Sakano et al.), was worse: their hole barriers were 0.38 eV off (0.73 for phosphorene), and a change of channel 0.41 eV, against 0.73 for predicting none. Beyond those, only the dichalcogenides of Mo and W, PtSe₂, InSe and GaSe were compared. The other properties, the metallic compounds and most of the other contacts weren't.", "properties": {"electron barrier": {"bar": "missed, with an error of 0.23 eV in a change of contact in spectra, against 0.20 for predicting no change, though it met the bar in devices and, over all the spectra, for a change of channel", "least_change_taken_as_resolved": "0.45 eV"}, "hole barrier": {"bar": "missed, with an error of 0.23 eV in a change of contact in spectra, against 0.20 for predicting no change, though it met the bar in devices and, over all the spectra, for a change of channel", "least_change_taken_as_resolved": "0.45 eV"}}, "failed": {"a barrier's change between two contacts, against spectra": "an error in a change of 0.23 eV, against a bar of 0.40 and 0.20 for predicting no change, though it beat that against devices"}}, "limits": "This is an ideal, clean and static contact to an undoped sheet, unlike a metal that is evaporated straight onto one. The free sheet's edges are moved rigidly, which leaves out the contact's screening of the gap and the mixing of their states. Barriers read from transistors can be far lower. Only Fe, Co and Ni have spin, and no charge density wave is looked for. The sheet can shift one thin slab's work function by up to about 0.3 eV.", "caution": "Some of these results are doubtful; see the notes after them.", "definitions": "The electron barrier is the sheet's conduction edge less the Fermi level, and the hole barrier the Fermi level less its valence edge. The spacing is between the two facing planes of atoms. The work of separation parts the two without letting either relax.", "free_sheet": {"lattice_A": [3.299, 3.299], "ionisation_energy_eV": 5.229, "electron_affinity_eV": 3.48}, "values": {"electron_barrier_eV": 0.759, "hole_barrier_eV": 0.99, "work_function_of_slab_underside_eV": 4.863, "vacuum_level_change_on_adding_sheet_eV": -0.692, "rigid_work_of_separation_J_per_m2": 1.439, "spacing_between_outer_planes_A": 2.351}, "cells": [{"contact_thickness": "5 planes", "contact_strains": [0.0329, 0.012], "area_A2": 47.12, "weight": 0.5, "values": {"electron_barrier_eV": 0.761, "hole_barrier_eV": 0.988, "work_function_of_slab_underside_eV": 4.845, "vacuum_level_change_on_adding_sheet_eV": -0.674, "rigid_work_of_separation_J_per_m2": 1.448, "spacing_between_outer_planes_A": 2.352}, "largest_force_eV_per_A": 0.014, "structure_from_learned_potential": {"cell_A": [[0.0, 5.714, 0.0], [-8.247, -2.857, 0.0], [0.0, 0.0, 27.438]], "symbols": ["W", "Se", "Se", "W", "Se", "Se", "W", "Se", "Se", "W", "Se", "Se", "W", "Se", "Se", "Cr", "Cr", "Cr", "Cr", "Cr", "Cr", "Cr", "Cr", "Cr", "Cr", "Cr", "Cr", "Cr", "Cr", "Cr", "Cr", "Cr", "Cr", "Cr", "Cr", "Cr", "Cr", "Cr", "Cr", "Cr", "Cr", "Cr", "Cr", "Cr", "Cr", "Cr", "Cr", "Cr", "Cr", "Cr", "Cr", "Cr", "Cr", "Cr", "Cr"], "positions_A": [[-6.574, 0.072, 18.792], [-6.576, 1.994, 20.42], [-6.55, 1.947, 17.087], [-3.3, 0.07, 18.761], [-3.287, 1.963, 20.436], [-3.229, 1.969, 17.037], [-4.907, 2.926, 18.758], [-4.92, 4.818, 20.435], [-4.974, 4.83, 17.037], [0.018, 0.081, 18.737], [0.02, 1.962, 20.438], [0.02, 2.029, 17.076], [-1.635, 2.929, 18.794], [-1.63, 4.851, 20.423], [-1.662, 4.803, 17.086], [-6.159, -1.387, 14.725], [-4.148, -0.07, 14.721], [-6.208, 1.491, 14.724], [-0.001, -0.064, 14.741], [-2.089, 1.469, 14.727], [-4.102, 2.789, 14.722], [0.001, 2.76, 14.728], [-2.039, 4.344, 14.723], [-6.185, 2.857, 12.837], [-4.124, -1.428, 12.837], [-6.185, 0.0, 12.837], [-8.247, 1.428, 12.837], [-2.062, 0.0, 12.837], [-4.124, 1.428, 12.837], [0.0, 1.428, 12.837], [-2.062, 2.857, 12.837], [-6.185, 1.428, 10.826], [-4.124, 2.857, 10.826], [-6.185, -1.428, 10.826], [-8.247, 0.0, 10.826], [-2.062, 4.285, 10.826], [-4.124, 0.0, 10.826], [-8.247, 2.857, 10.826], [-2.062, 1.428, 10.826], [-6.185, 0.0, 8.848], [-4.124, 1.428, 8.848], [-6.185, 2.857, 8.848], [-8.247, -1.428, 8.848], [-2.062, 2.857, 8.848], [-4.124, 4.285, 8.848], [-8.247, 1.428, 8.848], [-2.062, 0.0, 8.848], [-6.185, -1.428, 7.0], [-4.124, 0.0, 7.0], [-6.185, 1.428, 7.0], [-8.247, -2.857, 7.0], [-2.062, 1.428, 7.0], [-4.124, 2.857, 7.0], [-8.247, 0.0, 7.0], [-2.062, 4.285, 7.0]]}, "structure_after_dft": {"cell_A": [[0.0, 5.714, 0.0], [-8.247, -2.857, 0.0], [0.0, 0.0, 27.438]], "symbols": ["W", "Se", "Se", "W", "Se", "Se", "W", "Se", "Se", "W", "Se", "Se", "W", "Se", "Se", "Cr", "Cr", "Cr", "Cr", "Cr", "Cr", "Cr", "Cr", "Cr", "Cr", "Cr", "Cr", "Cr", "Cr", "Cr", "Cr", "Cr", "Cr", "Cr", "Cr", "Cr", "Cr", "Cr", "Cr", "Cr", "Cr", "Cr", "Cr", "Cr", "Cr", "Cr", "Cr", "Cr", "Cr", "Cr", "Cr", "Cr", "Cr", "Cr", "Cr"], "positions_A": [[-6.564, 0.054, 18.79], [-6.574, 1.983, 20.394], [-6.54, 1.912, 17.063], [-3.289, 0.044, 18.742], [-3.284, 1.941, 20.417], [-3.208, 1.949, 17.027], [-4.899, 2.901, 18.735], [-4.909, 4.794, 20.416], [-4.978, 4.814, 17.026], [0.025, 0.059, 18.699], [0.028, 1.935, 20.418], [0.028, 2.018, 17.05], [-1.627, 2.911, 18.792], [-1.616, 4.838, 20.399], [-1.657, 4.768, 17.063], [-6.161, -1.374, 14.688], [-4.139, -0.064, 14.692], [-6.199, 1.511, 14.694], [-0.0, -0.04, 14.683], [-2.085, 1.487, 14.692], [-4.113, 2.799, 14.689], [-0.0, 2.741, 14.714], [-2.047, 4.367, 14.697], [-6.185, 2.857, 12.816], [-4.124, -1.428, 12.816], [-6.185, 0.0, 12.816], [-8.247, 1.428, 12.816], [-2.062, 0.0, 12.816], [-4.124, 1.428, 12.816], [0.0, 1.428, 12.816], [-2.062, 2.857, 12.816], [-6.185, 1.428, 10.846], [-4.124, 2.857, 10.846], [-6.185, -1.428, 10.846], [-8.247, 0.0, 10.846], [-2.062, 4.285, 10.846], [-4.124, 0.0, 10.846], [-8.247, 2.857, 10.846], [-2.062, 1.428, 10.846], [-6.185, 0.0, 8.867], [-4.124, 1.428, 8.867], [-6.185, 2.857, 8.867], [-8.247, -1.428, 8.867], [-2.062, 2.857, 8.867], [-4.124, 4.285, 8.867], [-8.247, 1.428, 8.867], [-2.062, 0.0, 8.867], [-6.185, -1.428, 7.023], [-4.124, 0.0, 7.023], [-6.185, 1.428, 7.023], [-8.247, -2.857, 7.023], [-2.062, 1.428, 7.023], [-4.124, 2.857, 7.023], [-8.247, 0.0, 7.023], [-2.062, 4.285, 7.023]]}}, {"contact_thickness": "6 planes", "contact_strains": [0.0329, 0.012], "area_A2": 47.12, "weight": 0.5, "values": {"electron_barrier_eV": 0.758, "hole_barrier_eV": 0.992, "work_function_of_slab_underside_eV": 4.88, "vacuum_level_change_on_adding_sheet_eV": -0.71, "rigid_work_of_separation_J_per_m2": 1.429, "spacing_between_outer_planes_A": 2.351}, "largest_force_eV_per_A": 0.016, "structure_from_learned_potential": {"cell_A": [[0.0, 5.714, 0.0], [-8.247, -2.857, 0.0], [0.0, 0.0, 29.419]], "symbols": ["W", "Se", "Se", "W", "Se", "Se", "W", "Se", "Se", "W", "Se", "Se", "W", "Se", "Se", "Cr", "Cr", "Cr", "Cr", "Cr", "Cr", "Cr", "Cr", "Cr", "Cr", "Cr", "Cr", "Cr", "Cr", "Cr", "Cr", "Cr", "Cr", "Cr", "Cr", "Cr", "Cr", "Cr", "Cr", "Cr", "Cr", "Cr", "Cr", "Cr", "Cr", "Cr", "Cr", "Cr", "Cr", "Cr", "Cr", "Cr", "Cr", "Cr", "Cr", "Cr", "Cr", "Cr", "Cr", "Cr", "Cr", "Cr", "Cr"], "positions_A": [[-6.575, 0.066, 20.773], [-6.577, 1.988, 22.401], [-6.55, 1.941, 19.068], [-3.301, 0.064, 20.742], [-3.288, 1.956, 22.417], [-3.23, 1.963, 19.017], [-4.907, 2.92, 20.739], [-4.921, 4.812, 22.416], [-4.975, 4.824, 19.018], [0.017, 0.076, 20.718], [0.019, 1.956, 22.419], [0.019, 2.023, 19.056], [-1.636, 2.922, 20.774], [-1.631, 4.845, 22.403], [-1.662, 4.797, 19.068], [-6.159, -1.389, 16.706], [-4.148, -0.071, 16.702], [-6.208, 1.489, 16.705], [-0.001, -0.064, 16.722], [-2.089, 1.468, 16.708], [-4.102, 2.788, 16.703], [0.001, 2.76, 16.708], [-2.039, 4.343, 16.704], [-6.185, 2.857, 14.819], [-4.124, -1.428, 14.819], [-6.185, 0.0, 14.819], [-8.247, 1.428, 14.819], [-2.062, 0.0, 14.819], [-4.124, 1.428, 14.819], [0.0, 1.428, 14.819], [-2.062, 2.857, 14.819], [-6.185, 1.428, 12.805], [-4.124, 2.857, 12.805], [-6.185, -1.428, 12.805], [-8.247, 0.0, 12.805], [-2.062, 4.285, 12.805], [-4.124, 0.0, 12.805], [-8.247, 2.857, 12.805], [-2.062, 1.428, 12.805], [-6.185, 0.0, 10.832], [-4.124, 1.428, 10.832], [-6.185, 2.857, 10.832], [-8.247, -1.428, 10.832], [-2.062, 2.857, 10.832], [-4.124, 4.285, 10.832], [-8.247, 1.428, 10.832], [-2.062, 0.0, 10.832], [-6.185, -1.428, 8.845], [-4.124, 0.0, 8.845], [-6.185, 1.428, 8.845], [-8.247, -2.857, 8.845], [-2.062, 1.428, 8.845], [-4.124, 2.857, 8.845], [-8.247, 0.0, 8.845], [-2.062, 4.285, 8.845], [-6.185, 2.857, 7.0], [-4.124, -1.428, 7.0], [-6.185, 0.0, 7.0], [-8.247, 1.428, 7.0], [-2.062, 0.0, 7.0], [-4.124, 1.428, 7.0], [-8.247, -1.428, 7.0], [-2.062, 2.857, 7.0]]}, "structure_after_dft": {"cell_A": [[0.0, 5.714, 0.0], [-8.247, -2.857, 0.0], [0.0, 0.0, 29.419]], "symbols": ["W", "Se", "Se", "W", "Se", "Se", "W", "Se", "Se", "W", "Se", "Se", "W", "Se", "Se", "Cr", "Cr", "Cr", "Cr", "Cr", "Cr", "Cr", "Cr", "Cr", "Cr", "Cr", "Cr", "Cr", "Cr", "Cr", "Cr", "Cr", "Cr", "Cr", "Cr", "Cr", "Cr", "Cr", "Cr", "Cr", "Cr", "Cr", "Cr", "Cr", "Cr", "Cr", "Cr", "Cr", "Cr", "Cr", "Cr", "Cr", "Cr", "Cr", "Cr", "Cr", "Cr", "Cr", "Cr", "Cr", "Cr", "Cr", "Cr"], "positions_A": [[-6.57, 0.063, 20.77], [-6.581, 1.99, 22.376], [-6.546, 1.922, 19.043], [-3.296, 0.052, 20.724], [-3.29, 1.949, 22.398], [-3.217, 1.959, 19.007], [-4.906, 2.91, 20.718], [-4.916, 4.803, 22.398], [-4.984, 4.821, 19.007], [0.018, 0.067, 20.681], [0.021, 1.944, 22.398], [0.021, 2.026, 19.032], [-1.634, 2.92, 20.771], [-1.623, 4.846, 22.381], [-1.664, 4.779, 19.043], [-6.158, -1.37, 16.672], [-4.142, -0.068, 16.673], [-6.199, 1.513, 16.678], [0.0, -0.048, 16.663], [-2.089, 1.489, 16.675], [-4.108, 2.793, 16.671], [-0.002, 2.736, 16.696], [-2.046, 4.369, 16.679], [-6.185, 2.857, 14.789], [-4.124, -1.428, 14.789], [-6.185, 0.0, 14.789], [-8.247, 1.428, 14.789], [-2.062, 0.0, 14.789], [-4.124, 1.428, 14.789], [0.0, 1.428, 14.789], [-2.062, 2.857, 14.789], [-6.185, 1.428, 12.815], [-4.124, 2.857, 12.815], [-6.185, -1.428, 12.815], [-8.247, 0.0, 12.815], [-2.062, 4.285, 12.815], [-4.124, 0.0, 12.815], [-8.247, 2.857, 12.815], [-2.062, 1.428, 12.815], [-6.185, 0.0, 10.858], [-4.124, 1.428, 10.858], [-6.185, 2.857, 10.858], [-8.247, -1.428, 10.858], [-2.062, 2.857, 10.858], [-4.124, 4.285, 10.858], [-8.247, 1.428, 10.858], [-2.062, 0.0, 10.858], [-6.185, -1.428, 8.877], [-4.124, 0.0, 8.877], [-6.185, 1.428, 8.877], [-8.247, -2.857, 8.877], [-2.062, 1.428, 8.877], [-4.124, 2.857, 8.877], [-8.247, 0.0, 8.877], [-2.062, 4.285, 8.877], [-6.185, 2.857, 7.027], [-4.124, -1.428, 7.027], [-6.185, 0.0, 7.027], [-8.247, 1.428, 7.027], [-2.062, 0.0, 7.027], [-4.124, 1.428, 7.027], [-8.247, -1.428, 7.027], [-2.062, 2.857, 7.027]]}}], "notes_on_the_results": {"notes": ["the sheet is chemically bound, by over 1 J/m², so mixed states may lie in its gap, and the barriers only say where the free sheet's edges would lie"]}, "run_times": ["starting structure from the learned potential PET-MAD, 2 runs (55 to 63 atoms): 32 s each on 16 vCPUs (Intel Xeon).", "r²SCAN+rVV10 relaxation in our DFT code, 2 runs (55 to 63 atoms): 262 to 362 s each on 16 vCPUs (AMD EPYC, Intel Xeon).", "r²SCAN+rVV10 single point in our DFT code, 2 runs (55 to 63 atoms): 182 to 271 s each on 16 vCPUs (AMD EPYC, Intel Xeon).", "r²SCAN+rVV10 single points on the whole and its two parts in our DFT code, 2 runs (55 to 63 atoms): 114 to 326 s each on 16 vCPUs (AMD EPYC, Intel Xeon)."]}